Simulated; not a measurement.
{"formula": "TaNbO5", "space_group": "Pnma", "property": "band gap", "method": {"name": "HSE06, without phonons or spin–orbit coupling, but for the values that name the coupling", "program": "dft", "known_error": "In our tests on 25 oxides of early transition metals to which it gave 2 to 4 eV, HSE06 missed the measured gap, mostly an edge of absorption, by 0.4 eV on average, and was usually too wide."}, "notes": ["The change that spin–orbit coupling makes to the gap is from HSE06 made self-consistent with it.", "Coordinates of k are in the reciprocal axes of the conventional cell.", "The remaining notes are on the crystal's structure and ground state.", "Another structure of this formula, one from our own calculations in space group P-1, lies 87 meV per atom below the crystal."], "structure": {"cell": {"a": 12.286, "b": 5.707, "c": 7.137}, "sites": [["Ta", "4c", 0.1552, 0.25, 0.4679], ["Nb", "4c", 0.4448, 0.25, 0.6501], ["O", "4a", 0, 0, 0], ["O", "4c", 0.0772, 0.25, 0.6899], ["O", "4c", 0.3037, 0.25, 0.5183], ["O", "8d", 0.1198, 0.511, 0.3323]], "relaxed_in": "r²SCAN", "starting_structure": "a calculated one from the Materials Project"}, "values": {"band_gap_eV": 3.94, "gap_type": "direct", "valence_top_at": "Γ", "conduction_bottom_at": "Γ", "least_direct_gap_eV": 3.94, "band_gap_with_spin_orbit_eV": 3.93, "least_direct_gap_with_spin_orbit_eV": 3.93}, "ground_state": {"method": "r²SCAN", "program": "dft", "energy_above_hull_meV_per_atom": 89, "band_gap_eV": 2.99, "band_gap_with_spin_orbit_eV": 2.97, "magnetic_order": "none"}, "notes_on_the_results": {"notes": ["The valence bands are as high at the zone-boundary point k = (0.5, 0, 0.5), to within 0.01 eV."]}, "run_times": {"this_property": ["HSE06 single point with band energies, 2 runs (28 atoms): 19 s (8 k-points, bands at 1 k-point) and 45 s (16 k-points, bands at 6 k-points) on 16 vCPUs.", "HSE06+SOC single point with band energies (28 atoms, 8 k-points, bands at 1 k-point): 1.8 min on 32 vCPUs (AMD EPYC).", "Together these used 73 vCPU-minutes."]}}